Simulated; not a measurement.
{"step": "CH3C* → CH2C* + H*", "face": "Al₃Sc(111)", "about": "Part of a network of reactions for the thermal atomic layer deposition of Al3Sc on itself. The slab was cut from the crystal at rev-vdW-DF2's lattice (a = 4.094 Å), and is 7.3 Å thick, with its lowest 50% of atoms held and Al and Sc outermost. In rev-vdW-DF2 it had the lowest surface energy of 9 endings of 5 low-index faces that aren't polar, each in its smallest cell, at chemical potentials midway between those of the film's equilibria with its two neighbouring solids. In rev-vdW-DF2's tests of this slab with Cl, CO and an adatom, a finer k-mesh than the energies' moved an energy of adsorption by up to 0.03 eV (2.3%), a wider cell (where the site was the same) by 0.04 eV (2.8%), and more held layers by 0.11 eV (7.6%), where the percentages are of those energies' mean size.", "method": "Plane-wave PAW DFT in our DFT code. rev-vdW-DF2 made the structures and vibrations, from starts that learned potentials proposed, and r²SCAN+rVV10, optB88-vdW and RPBE are single points on those structures. optB88-vdW is close kin to rev-vdW-DF2, so their agreement shows little, and RPBE has no dispersion, so it binds large fragments too weakly. A star marks what is adsorbed. Each fragment is alone in its cell on a clean face, where a film that grows is crowded and rough. Energies are electronic, with no zero-point energy unless they say so. The slab is Al48Sc16, with its lowest 32 atoms held, in a cell of 1.16 nm² by 22.5 Å, with a dipole correction. Its k-mesh is 2×2 shifted for structures and 3×3 shifted for energies, which are extrapolated from a Gaussian smearing of 0.2 eV. Each energy had a search for lower electronic states. rev-vdW-DF2's also tested for a magnet, and the other methods have spin only where it found one. Wavenumbers are with the slab held still, so by the reduced mass the stretch of a bond to one of its atoms is too low, by up to about half where that atom is much the lighter. Reactants and products are each at their lowest found, and apart, from runs that aren't among those timed here. Atoms count as bonded within 1.22 times the sum of their covalent radii plus 0.1 Å, and hollows of different stacking aren't told apart.", "search": "The learned potential PET-MAD began 18 scans and 40 guesses with the bonds half made, and refined the lowest, which it also tried at 24 other places. Another learned potential climbed from 32 copies of the lowest tops. DFT tried 4 of the lowest paths, and a lower one may exist. Moves between sites and conformers are taken to be faster than the step. One calculator jumped between all these structures, which is the likely cause of any warning on its trajectory's energy.", "known_errors": ["Against 15 barriers of small molecules on Ru, Rh, Ir and NiAl, derived from measurements (three are those of functionals that match molecular beams, one of them RPBE), the mean absolute error was 0.41 eV (46% of the mean size) in rev-vdW-DF2, 0.50 (55%) in r²SCAN+rVV10, 0.35 (39%) in optB88-vdW and 0.16 (18%) in RPBE. On average rev-vdW-DF2 put the 7 from the gas 0.56 eV (77%) too low, the 5 splittings on the surface 0.29 eV (31%) too low and the 3 recombinations 0.28 eV (22%) too high. In rev-vdW-DF2, 29 differences between them of over 0.2 eV (0.87 on average) were 58% off, and 86% had the right sign. So rev-vdW-DF2 missed our pass mark (0.2 eV and 25%, with differences under 50% off and 85% right in sign). RPBE met it. Trends between faces are barely tested. No measured case had a halogen, a precursor or a large ligand, or was on Mo or a silicide.", "A random 162 steps were searched again on PET-MAD alone, about three times as hard and from another seed. In rev-vdW-DF2 its top was over 0.1 eV lower (about 14% of a typical barrier) in 24, and that much higher in 11. Only 10 of the lower ones were converged saddles that lead to the products, and those were at most 0.5 eV lower.", "As a test of the program alone, VASP made r²SCAN+rVV10 single points on the same structures for 1099 steps of smaller fragments without spin. Its barriers differed from our DFT code's by a mean 0.004 eV (0.6% of their mean size), and by at most 0.03."], "outcome": "The top is a saddle that was converged on DFT's forces, with a negative curvature along its mode. DFT relaxations from its two sides gave the structures before and after it. Those could stop at 0.05 eV/Å, so either may be a shelf and no true minimum.", "top_above_the_reactants_eV": {"rev-vdW-DF2": 0.63, "r²SCAN+rVV10": 0.68, "optB88-vdW": 0.65, "RPBE": 0.7, "range": "0.07 eV, 11% of their mean size (0.05 eV without RPBE)"}, "reaction_energy_eV": {"rev-vdW-DF2": -0.08, "r²SCAN+rVV10": -0.12, "optB88-vdW": -0.1, "RPBE": -0.05, "range": "0.07 eV, of values near zero (0.04 eV without RPBE)", "signs": "agree"}, "rates": {"about": "By transition-state theory, at kT/h over the highest in free energy of the top and the two sides, with no tunnelling, diffusion or count of equivalent paths. Where two fragments meet, a constant is per site, and is to be multiplied by both coverages. The adsorbate's atoms vibrate harmonically on a rigid slab, with imaginary modes and those under 50 cm⁻¹ raised to that, which understates the entropy of what is loosely bound.", "°C": [200, 300, 400], "forward": {"rev-vdW-DF2_zero_point_change_to_the_top_eV": -0.15, "rev-vdW-DF2_prefactor_over_the_top_at_300_°C_per_s": "7.7e+12", "log10_rate_constant_per_s": {"rev-vdW-DF2": [7.7, 8.7, 9.4], "r²SCAN+rVV10": [7.2, 8.2, 9.0], "optB88-vdW": [7.5, 8.5, 9.2], "RPBE": [7.0, 8.1, 8.9], "range": [0.7, 0.6, 0.5], "range_without_RPBE": [0.5, 0.5, 0.4]}}, "backward": {"rev-vdW-DF2_zero_point_change_to_the_top_eV": -0.02, "rev-vdW-DF2_prefactor_over_the_top_at_300_°C_per_s": "4.7e+12", "log10_rate_constant_per_s": {"rev-vdW-DF2": [5.3, 6.6, 7.6], "r²SCAN+rVV10": [4.3, 5.8, 6.9], "optB88-vdW": [4.8, 6.2, 7.2], "RPBE": [4.9, 6.3, 7.2], "range": [1.0, 0.8, 0.7], "range_without_RPBE": [1.0, 0.8, 0.7]}}}, "in_rev-vdW-DF2": {"apart": {"CH3C*": "C to 2 Al and 1 Sc; C to 1 Sc; H to 1 Sc", "CH2C*": "C to 2 Al and 1 Sc", "H*": "H to 2 Al and 1 Sc"}, "along_the_path": {"before": {"eV_against_the_top_on_the_structures_mesh": -0.62, "parting_C2–H3_Å": 1.15, "bonded": "C to 2 Al and 1 Sc; C to 1 Sc; H to 1 Sc"}, "top": {"eV_against_the_top_on_the_structures_mesh": 0.0, "parting_C2–H3_Å": 1.71, "bonded": "C to 2 Al and 1 Sc; C to 1 Sc; H to 1 Sc"}, "after": {"eV_against_the_top_on_the_structures_mesh": -0.6, "parting_C2–H3_Å": 3.07, "bonded": "C to 2 Al and 1 Sc; C to 1 Sc; H to 2 Al and 1 Sc"}}, "at_the_top": {"bonds_to_the_slab_Å": {"C1–Al(s)": [2.01, 2.02], "C1–Sc(s)": [2.23], "C2–Sc(s)": [2.48], "H3–Sc(s)": [1.94]}, "own_bonds_Å": {"C1–C2": 1.41, "C2–H4": 1.1, "C2–H5": 1.1}, "bader_charge_e": -1.98, "bader_charges_e": {"C1": -1.55, "C2": -0.11, "H3": -0.37, "H4": 0.03, "H5": 0.03}, "work_function_eV": {"clean": 4.43, "with_it": 4.33}, "d_band_centre_of_the_bonded_atoms_when_clean_eV": 1.95, "largest_move_of_a_slab_atom_Å": 0.23, "wavenumbers_cm-1": "1015i 170 242 349 401 421 485 850 1008 1024 1236 1369 1430 2952 3019", "structure_Å": "C1 0.00 0.00 1.21; C2 0.75 -0.74 2.15; H3 1.76 -1.89 1.39; H4 1.52 -0.26 2.76; H5 0.28 -1.59 2.66; Sc(s) 1.53 -0.81 -0.20; Al(s) -1.45 -0.79 0.06; Al(s) 0.09 1.74 0.21"}}, "run_times": ["a search for a fragment's poses with the learned potential PET-MAD (69 atoms): 173 s on 16 vCPUs (AMD EPYC).", "a search for a step's saddles with the learned potential PET-MAD (69 atoms): 439 s on 16 vCPUs (AMD EPYC).", "rev-vdW-DF2 search for a saddle and its ends in our DFT code, with the learned potential PET-MAD choosing the steps, 2 runs (69 atoms): 309 to 654 s each on 16 vCPUs (AMD EPYC).", "rev-vdW-DF2 relaxation of a slab in our DFT code (64 atoms): 17 s on 16 vCPUs (AMD EPYC).", "rev-vdW-DF2 single point on a slab in our DFT code, with a search for lower electronic states, 3 runs (64 to 69 atoms): 12 to 149 s each on 16 vCPUs (AMD EPYC).", "r²SCAN+rVV10 single point on a slab in our DFT code, with a search for lower electronic states, 2 runs (64 to 69 atoms): 69 to 106 s each on 16 vCPUs (AMD EPYC).", "optB88-vdW single point on a slab in our DFT code, with a search for lower electronic states, 2 runs (64 to 69 atoms): 29 to 40 s each on 16 vCPUs (AMD EPYC).", "RPBE single point on a slab in our DFT code, with a search for lower electronic states, 2 runs (64 to 69 atoms): 25 to 27 s each on 16 vCPUs (AMD EPYC).", "searches for saddles and their ends with a learned potential, and not DFT (69 atoms): 10 s on one shared H100.", "rev-vdW-DF2 force constants of an adsorbate by finite differences in our DFT code (69 atoms): 310 s on 16 vCPUs (AMD EPYC)."]}